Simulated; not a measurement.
{"formula": "Mg4AlB10", "space_group": "P6/mmm", "property": "orbital make-up of the electronic states", "method": {"name": "r²SCAN, with Löwdin's projections of the states", "program": "our DFT code", "known_error": "In our tests on 61 crystals, our DFT code and VASP agreed within 0.05 eV on a centre and 1 point on a share nine times in ten, but another choice of orbitals often changes a share by 10 to 60% of itself, and typically moves a centre by 0.1 eV, or by 0.3 for an early metal's d and 0.7 for a metal's p."}, "notes": ["Our DFT code projects the states on free atoms' orbitals, made orthogonal by Löwdin's method, and our own script averages over energy, so counts and shares are approximate.", "A shell's centre is the mean energy of the middle 80% of its filled states, over all its element's atoms, and its marks are the means around their 10% and 90% points. Its count includes its share of the bonds, so a formally empty shell has one too.", "Energies are from the Fermi level, and states are counted down to −17 eV. A shell may have gaps between its marks, so its centre is a mean and needn't be a level. Weight in a distant band can pull a mark far out, and the centre too.", "Densities of states are of both spins, and are converged to about 5%, except beside narrow peaks and in dips. Those at the Fermi level are averaged over about 0.1 eV, so beside a steep edge they take in its tail.", "The rest of the states lies in shells that aren't named, such as most elements' outer s, or in no orbital, as between the atoms. Most metals' empty p shells aren't projected on, so their neighbours' counts and shares take in part of that weight."], "structure": {"cell": {"a": 3.052, "c": 17.272}, "sites": [["Mg", "2e", 0, 0, 0.1965], ["Mg", "2e", 0, 0, 0.3985], ["Al", "1a", 0, 0, 0], ["B", "2d", "1/3", "2/3", 0.5], ["B", "4h", "1/3", "2/3", 0.091], ["B", "4h", "1/3", "2/3", 0.2964]], "relaxed_in": "r²SCAN", "starting_structure": "a calculated one from the Materials Project"}, "values": {"filled_shells": {"Al 3p": {"electrons_per_atom": 1.4, "centre_eV": -8.32, "lower_mark_eV": -13.1, "upper_mark_eV": -2.4}, "B 2p": {"electrons_per_atom": 2.9, "centre_eV": -4.25, "lower_mark_eV": -9.3, "upper_mark_eV": -1.0}}, "states_at_the_fermi_level_per_eV_per_atom": 0.18, "mean_states_per_eV_per_atom_in_ranges_from_the_fermi_level": {"−1.5 to 0 eV": 0.21, "−0.3 to 0 eV": 0.17, "0 to 0.3 eV": 0.17, "0 to 1.5 eV": 0.11}, "shares_at_the_fermi_level_percent": {"B 2p": 88, "Al 3p": 2, "the rest": 10}, "states_at_the_fermi_level_per_eV_per_atom_of_its_element": {"Al 3p": 0.045, "B 2p": 0.24}}, "ground_state": {"method": "r²SCAN", "program": "our DFT code", "energy_above_hull_meV_per_atom": 0, "magnetic_order": "none"}, "notes_on_the_results": {"notes": ["Within 1.5 eV of the Fermi level the density of states, per eV and atom and averaged over about 0.1 eV, is highest (0.25) at the lower end of that range. Within 1.5 eV of the Fermi level it is lowest (0.075) at +0.90 eV."]}, "run_times": {"this_property": ["Our DFT code, r²SCAN single point with density of states (15 atoms, 507 k-points, 2,500-point k-mesh for the density of states): 8 s on 16 vCPUs (AMD EPYC)."]}}